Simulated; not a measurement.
{"formula": "Eu3Gd(PO4)4", "space_group": "Cm", "property": "magnetic ground state among collinear orders", "method": {"name": "r²SCAN", "program": "dft", "known_error": "On compounds whose moments are Eu's in our tests, it told rightly whether a magnet has a net moment or is an antiferromagnet in 40 of 65, gave a net moment to 25 of the 51 antiferromagnets, and gave moments to all 6 that have no magnetic order. Its competing phases and elements may have used any of our builds. Put on one zero, their energies agreed within 0.13 meV per atom in nine of ten, but about one magnetic run in fifty ended in another state."}, "notes": ["The moments are spins alone, and a site's is that within a sphere whose radius is about 0.4 of its atom's shortest bond.", "A label such as Eu1 counts that element's sites, in the structure's order.", "r²SCAN puts Eu's filled 4f levels too high, which narrows the gap of a compound of divalent Eu or closes it, and its volume can be 5% too small. It also binds trivalent Eu too weakly, by about 0.6 eV for each Eu atom beyond its usual error, in our test against measurement.", "Beside the open 4f shell of trivalent Ce, Eu or Yb, the gap in r²SCAN usually opens at the 4f levels, and was 4 to 8 times too narrow in our tests on five oxides."], "caution": "Some of these results are doubtful; see the notes after them.", "structure": {"cell": {"a": 9.32, "b": 7.027, "c": 9.319, "beta": 97.85}, "sites": [["Eu", "2a", 0, 0, 0], ["Eu", "2a", 0.1244, 0, 0.6264], ["Eu", "2a", 0.4985, 0, 0.5019], ["Gd", "2a", 0.6262, 0, 0.1275], ["P", "2a", 0.2513, 0, 0.2512], ["P", "2a", 0.3765, 0, 0.8781], ["P", "2a", 0.7497, 0, 0.7531], ["P", "2a", 0.8749, 0, 0.3767], ["O", "2a", 0.2128, 0, 0.8871], ["O", "2a", 0.2437, 0, 0.416], ["O", "2a", 0.3854, 0, 0.7143], ["O", "2a", 0.4162, 0, 0.2444], ["O", "2a", 0.7112, 0, 0.3854], ["O", "2a", 0.7427, 0, 0.9179], ["O", "2a", 0.8838, 0, 0.2131], ["O", "2a", 0.9143, 0, 0.7453], ["O", "4b", 0.1742, 0.1734, 0.1748], ["O", "4b", 0.173, 0.3271, 0.6758], ["O", "4b", 0.4537, 0.3283, 0.4555], ["O", "4b", 0.4551, 0.172, 0.9565]], "relaxed_in": "r²SCAN", "starting_structure": "a guess, made by putting other elements into another crystal's structure, and relaxing or resizing it with learned potentials"}, "values": {"magnetic_order": "ferromagnetic", "kind_of_order_is_decided_in_this_method": false, "net_moment_μB_per_formula_unit": 25.0, "magnetisation_T": 0.96, "site_moments_μB": {"Eu1": 5.97, "Eu2": 5.98, "Eu3": 5.97, "Gd": 6.89, "O2": -0.04, "O8": -0.04, "O11": -0.04}, "list_of_orders": [{"order": "parallel spins", "energy_meV_per_magnetic_atom": 0}, {"order": "Eu opposed to Gd (spins opposed in none of the Eu1–Eu2 pairs at 3.82 Å, none of the Eu2–Eu3 pairs at 3.83 Å, all of the Eu3–Gd pairs at 3.84 Å and all of the Eu1–Gd pairs at 3.84 Å)", "energy_meV_per_magnetic_atom": 0.4}, {"order": "spins opposed in none of the Eu1–Eu2 pairs at 3.82 Å, none of the Eu2–Eu3 pairs at 3.83 Å, none of the Eu3–Gd pairs at 3.84 Å and all of the Eu1–Gd pairs at 3.84 Å", "energy_meV_per_magnetic_atom": 0.5}, {"order": "spins opposed in all of the Eu1–Eu2 pairs at 3.82 Å, none of the Eu2–Eu3 pairs at 3.83 Å, none of the Eu3–Gd pairs at 3.84 Å and none of the Eu1–Gd pairs at 3.84 Å", "energy_meV_per_magnetic_atom": 2.0}]}, "ground_state": {"method": "r²SCAN", "program": "dft", "energy_above_hull_meV_per_atom": 3}, "notes_on_the_results": {"notes": ["By their coarse meshes of k-points, the list's energies can be several meV off.", "Its Eu has a moment of about 6 μB, which marks it as trivalent, or nearly so. The real trivalent ion has no moment in its ground state, since its orbital moment, which is left out here, cancels its spin. r²SCAN also puts its one empty majority-spin 4f level at or just above the Fermi level, which closes any real gap or makes it far too narrow.", "The magnetic order is undecided, since the lowest states are too close to rank with confidence. One of them has a net moment of 11.0 μB per formula unit, and the values are for another.", "This is the lowest state found from 33 collinear starts. The list's distances and energies, per Eu or Gd atom, are from rougher runs with fewer k-points, on the structure relaxed from parallel spins. With the full k-points, and relaxed only where that promised a gain, the best other state lies 0.4 meV per Eu or Gd atom higher. In the rougher runs, an opposed order at +3.2 meV per Eu or Gd atom has a gap in r²SCAN that is 0.11 eV wider than parallel spins'. The list leaves out further states, from +1.0 up."]}}